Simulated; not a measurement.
{"formula": "Ba2SrSc2O6", "space_group": "I4/mmm", "property": "effective masses", "method": {"name": "r²SCAN without spin–orbit coupling or phonons, as the bare bands' conductivity masses, averaged over each edge's carriers at 300 K", "program": "The DFT code and BoltzTraP2 26.3.1", "known_error": "In our tests against HSE06 with spin–orbit coupling, r²SCAN's mean masses were 8% off for the electrons of 12 semiconductors and 13% off for the holes of nine, which were mostly too light."}, "notes": ["A carrier's mass is the harmonic mean over directions.", "The distance to the next band is the least at one k-point, among the states within 0.1 eV of the edge.", "Values are capped at 50 mₑ. A heavier mass is only rough, and the interpolation's noise can make it far too light.", "Coordinates of k are in the reciprocal axes of the conventional cell.", "The remaining notes are on the crystal's structure and ground state.", "The gap in r²SCAN is typically 20 to 30% too narrow, by our tests."], "values": {"electron_mass_mₑ": 1.4, "electron_masses_by_direction_mₑ": {"in the ab plane": 0.94, "along c": "over 50"}, "electron_density_of_states_mass_mₑ": 2.4, "effective_density_of_conduction_states_at_300_K_per_cm3": 9.6e+19, "conduction_bottom_at": "zone-boundary point k = (0.5, 0.5, 0)", "distance_to_the_next_conduction_band_eV": 1.38, "hole_mass_mₑ": 1.4, "hole_masses_by_direction_mₑ": {"in the ab plane": 0.94, "along c": "over 50"}, "hole_density_of_states_mass_mₑ": 2.4, "effective_density_of_valence_states_at_300_K_per_cm3": 9.5e+19, "valence_top_at": "zone-boundary point k = (0.5, 0.5, 0.5)", "distance_to_the_next_valence_band_eV": 0.12}, "structure": {"cell": {"a": 4.109, "c": 20.813}, "sites": [["Ba", "4e", 0, 0, 0.1801], ["Sr", "2a", 0, 0, 0], ["Sc", "4e", 0, 0, 0.4031], ["O", "4e", 0, 0, 0.3082], ["O", "8g", 0, 0.5, 0.079]], "relaxed_in": "r²SCAN", "starting_structure": "a calculated one from the Open Quantum Materials Database"}, "ground_state": {"method": "r²SCAN", "program": "dft", "energy_above_hull_meV_per_atom": 0, "magnetic_order": "none"}, "notes_on_the_results": {"notes": ["Electrons, whose edge lies at the zone-boundary point k = (0.5, 0.5, 0): 0.94 mₑ in the ab plane and 1600 along c, with a harmonic mean of 1.40. Their density-of-states mass, with all bands and valleys, is 2.45 mₑ. At the edge's own wavevector, the next band lies 1.48 eV higher. Among the states within 0.1 eV of the edge, that vertical distance falls to about 1.38 eV.", "The valence band comes within 0.02 eV of its top at the zone-boundary point k = (0.5, 0.5, 0) too.", "Holes, whose edge lies at the zone-boundary point k = (0.5, 0.5, 0.5): 0.94 mₑ in the ab plane and over 87000 along c, with a harmonic mean of 1.41. Their band comes within 0.02 eV of that edge at the zone-boundary point k = (0.5, 0.5, 0), where the gap counts as direct. Their density-of-states mass, with all bands and valleys, is 2.44 mₑ. At the edge's own wavevector, the next band lies 0.17 eV lower. Among the states within 0.1 eV of the edge, that vertical distance falls to about 0.12 eV."]}, "run_times": {"this_property": ["r²SCAN single point with band energies, 4 runs (11 atoms, 64 k-points): from 6 s (bands at 2 k-points) to 16 s (bands at 103 k-points) on 4 vCPUs (AMD EPYC), summing to 43 s.", "r²SCAN single point with band energies, 2 runs (11 atoms, 64 k-points, bands at 320 k-points): 10 to 14 s each on 16 vCPUs (AMD EPYC).", "BoltzTraP2, band interpolation and Boltzmann transport (11 atoms, 3 bands, 199 irreducible k-points): 3 s on 4 vCPUs (AMD EPYC).", "Together these used 9.5 vCPU-minutes."]}}